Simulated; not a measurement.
{"formula": "Cs2Cu2IrO6", "space_group": "R-3m", "property": "relaxed structure and formation energy", "method": {"name": "r²SCAN+U (U = 3 eV on Cu)", "program": "dft", "known_error": "On oxides, oxysalts and halides of mono- and divalent Cu in our tests, each left out of the fit of its elements' energies, it missed measured formation enthalpies by 0.02 eV per atom on average. Its competing phases and elements may have used any of our builds. Put on one zero, their energies agreed within 0.13 meV per atom in nine of ten, but about one magnetic run in fifty ended in another state."}, "notes": ["A learned potential took the relaxation's first steps, and DFT finished it. No distortion of lower symmetry was looked for, except any that an order of spins or orbitals brings, so the crystal may be unstable against one.", "The values with spin–orbit coupling rest on a further run, with no atom moved and the spins started along c. All the others leave it out.", "The hull is built from a list of measured and predicted phases of these elements, in the same method. Most of those were relaxed by a learned potential and then loosely by DFT, which in a few left the potential's cell as it was.", "The energies of the metals with a U, and of O₂, F₂ and Cl₂, each have a shift that is fitted to measured formation enthalpies.", "The states at the Fermi level are averaged over about 0.1 eV.", "The formation energy is relative to bcc Cs, Cu's fitted energy, fcc Ir and O₂'s fitted energy.", "Our list of phases has no other structure of this formula, so none was compared.", "r²SCAN+U can choose the wrong magnetic order, or give one to a crystal that really has none."], "caution": "Some of these results are doubtful; see the notes after them.", "values": {"formation_energy_eV_per_atom": -1.047, "energy_above_hull_meV_per_atom": 110, "band_gap_eV": 0.0, "states_at_fermi_level_per_eV_per_atom": 0.34, "unenhanced_sommerfeld_coefficient_mJ_per_K2_per_mol_of_atoms": 0.81, "density_g_per_cm3": 6.23, "volume_Å3_per_atom": 16.51, "magnetic_order": "antiferromagnetic", "kind_of_order_is_decided_in_this_method": false, "net_moment_μB_per_formula_unit": 0.0, "formation_energy_with_spin_orbit_eV_per_atom": -1.056, "band_gap_with_spin_orbit_eV": 0.0, "states_at_fermi_level_with_spin_orbit_per_eV_per_atom": 0.43, "dimensions_of_bonding": 3, "is_polar": false, "nearest_neighbours_Å": {"Cu–O": 1.84, "Ir–O": 1.91, "Cs–O": 3.12}, "neighbours": {"Cs": "9 O (6 at 3.12 and 3 at 3.19 Å) and 1 Cu at 3.18 Å [3 more O at 3.83 Å]", "Cu": "3 O at 1.84 Å [CuO₃ trigonal plane]", "Ir": "6 O at 1.91 Å [IrO₆ octahedron]", "O": "1 Cu at 1.84 Å, 1 Ir at 1.91 Å (Cu–O–Ir 138°) and 3 Cs (2 at 3.12 and 1 at 3.19 Å)"}, "shortest_distances_of_other_pairs_Å": {"Cu–Ir": 3.5, "Cs–Cs": 3.77, "Cu–Cu": 3.86, "Cs–Ir": 3.92}, "lowest_mixture_of_other_formulas": [{"formula": "Cs3IrO5", "space_group": "Cmcm", "share_of_atoms": 0.409, "formation_energy_eV_per_atom": -1.404, "structure_is_from": "our own calculations"}, {"formula": "CuO", "space_group": "C2/c", "share_of_atoms": 0.364, "formation_energy_eV_per_atom": -0.813, "structure_is_from": "the Materials Project"}, {"formula": "CsIrO3", "space_group": "P6_3/mmc", "share_of_atoms": 0.227, "formation_energy_eV_per_atom": -1.267, "structure_is_from": "Alexandria"}], "energy_above_that_mixture_meV_per_atom": 110}, "structure": {"cell": {"a": 5.836, "c": 18.475}, "sites": [["Cs", "6c", 0, 0, 0.2122], ["Cu", "6c", 0, 0, 0.3846], ["Ir", "3a", 0, 0, 0], ["O", "18h", 0.1519, 0.8481, 0.0611]], "relaxed_in": "r²SCAN+U (U = 3 eV on Cu)", "before_relaxation": {"source": "a calculated one from the Alexandria database", "space_group": "R-3m", "cell": {"a": 5.872, "c": 18.97}, "sites": [["Cs", "6c", 0, 0, 0.2116], ["Cu", "6c", 0, 0, 0.3841], ["Ir", "3a", 0, 0, 0], ["O", "18h", 0.1534, 0.8466, 0.0611]]}}, "notes_on_the_results": {"notes": ["Through its 3 O, Cu shares corners with 3 Ir. Through its 6 O, Ir shares corners with 6 Cu. That count leaves out Cs.", "The magnetic order is undecided, since the lowest states are too close to rank with confidence.", "Occupations of the d shells' natural orbitals, out of 1 for each spin, with U = 3 eV on Cu: Cu, majority 0.99 × 2, 0.97, 0.94 × 2 and minority 0.99 × 2, 0.97, 0.85 × 2.", "The crystal comes out as a metal with its U, which suits insulators: a U favours moments, and an order of charges or orbitals that would open a gap can be missed."]}, "run_times": {"relaxation_and_ground_state": ["The learned potential PET-MAD, first guess at the structure, which DFT may not use (11 atoms): 9 s on 4 vCPUs (AMD EPYC).", "r²SCAN+U single point, 13 runs: from 11 s (11 atoms, 100 k-points, light settings) to 57 s (11 atoms, 108 k-points, spin-polarised, light settings) on 4 vCPUs (Intel Xeon), summing to 5.8 min.", "r²SCAN+U single point, 3 runs (spin-polarised): from 24 s to 37 s (both of those: 22 atoms, 64 k-points, light settings) on 16 vCPUs (Intel Xeon), summing to 97 s.", "r²SCAN+U relaxation, 3 runs (11 atoms, 245 k-points, spin-polarised, 5 steps): 13 to 37 s each on 16 vCPUs (Intel Xeon), summing to 64 s.", "r²SCAN+U single point with band energies (11 atoms, 675 k-points, bands at 162 k-points, spin-polarised): 45 s on 16 vCPUs (Intel Xeon).", "r²SCAN+U single point with density of states (11 atoms, 100 k-points, 800-point k-mesh for the density of states, spin-polarised): 23 s on 16 vCPUs (Intel Xeon).", "r²SCAN+U+SOC single point with density of states (11 atoms, 100 k-points, 800-point k-mesh for the density of states): 62 s on 16 vCPUs (Intel Xeon).", "Together these used 1.7 vCPU-hours."]}}